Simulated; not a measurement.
{"formula": "Sc6Al2C", "space_group": "Fm-3m", "property": "magnetic ground state among collinear orders", "method": {"name": "r²SCAN", "program": "dft", "known_error": "On metals with no moment on V to Ni or in an f shell in our tests, it told rightly whether a magnet has a net moment or is an antiferromagnet in 4 of 7, gave moments to 7 of 18 that have no magnetic order, and made weak magnets' moments several times too large. Its competing phases and elements may have used any of our builds. Put on one zero, their energies agreed within 0.13 meV per atom in nine of ten, but about one magnetic run in fifty ended in another state."}, "values": {"magnetic_order": "none", "kind_of_order_is_decided_in_this_method": true, "net_moment_μB_per_formula_unit": 0.0}, "structure": {"cell": {"a": 8.955}, "sites": [["Sc", "24e", 0.2462, 0, 0], ["Al", "8c", 0.25, 0.25, 0.25], ["C", "4a", 0, 0, 0]], "relaxed_in": "r²SCAN", "starting_structure": "a calculated one from the Alexandria database"}, "ground_state": {"method": "r²SCAN", "program": "dft", "energy_above_hull_meV_per_atom": 18}, "notes_on_the_results": {"notes": ["No lower state came from starting with parallel or opposed spins."]}}